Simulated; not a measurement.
{"material": "amorphous SiO₂/largely crystalline HfO₂ with an oxide layer of 75% Ba and 25% Rb", "family": "dipole layers between amorphous silica and largely crystalline hafnia", "design": {"dopant": "Ba", "codopant": "Rb", "share": 25}, "added_cations_1e14_per_cm2": {"Ba": 5.44, "Rb": 1.81}, "method": "Learned potentials made this structure. NEP89 quenched the two films, and PET-MAD relaxed them, and then, with every mass set to 25 u, melted the middle of the stack at 5000 K, held it at 3200 K for 4.5 ps, cooled it to 1400 K in 9 ps and then to 100 K, and relaxed it. r²SCAN at 500 eV (PAW, Γ point, dipole correction) then relaxed it for up to 12 steps, towards 0.12 eV/Å. Atoms tagged 0 stayed where the potentials put them, and those tagged 2 moved as one body. The undoped stacks' and crystalline oxides' values were calculated beforehand in the DFT code, with the same PAW files. A threshold shift is the vacuum step of a blank, which is the same stack with a layer of HfO₂, less this stack's.", "check_against_measurements": "This method missed its check: for six elements, differences between mean shifts were 0.32 V off, where 0.25 was allowed and predicting no change gives 0.44. That supports a large change's direction, and not its size. The other quantities are unchecked. No measured shift was compared for Ba. No measured shift was compared for Rb.", "limits": "There is no silicon channel, gate metal or fixed charge, and the layer was put at the interface by hand. The potentials have no explicit long-range electrostatics. PET-MAD's energies favour large dipoles more than r²SCAN's do, so it probably exaggerates differences between layers. The slab's free faces can set its gap. The melt's height is fixed by an assumed volume for each oxide, which the added thickness mostly repeats.", "note": "This is one small glass. Its step scatters from glass to glass by 0.6 to 1.2 V, depending on the layer, so only the mean of many is a prediction. A state's shares are as the DFT code divides it among the atoms, and another division would give other shares.", "zero_of_the_shifts": "The blank only adds HfO₂ to HfO₂, which should shift nothing, yet its vacuum step lies 0.26 ± 0.05 V from that of the stack with no layer, for an unknown cause. So the zero of these shifts is unsure by about that much, and those from the blank were mostly more negative than the measured ones.", "threshold_shift_of_all_cells_V": {"mean": -1.419, "standard_error": 0.091, "cells": 123, "mean_from_the_stack_with_no_layer": -1.155}, "r2SCAN": {"vacuum_step_hafnia_less_silica_eV": -0.534, "slab_gap_eV": 3.957, "highest_filled_state_shares": {"O": 0.92, "Si": 0.0, "Hf": 0.02, "Ba": 0.04, "Rb": 0.01}, "lowest_empty_state_shares": {"O": 0.46, "Si": 0.1, "Hf": 0.42, "Ba": 0.02, "Rb": 0.0}, "threshold_shift_V": -0.732, "largest_force_left_eV_per_angstrom": 0.812, "dopants": {"Ba": {"effective_coordination_number": 5.93, "oxygen_bond_angstrom": 2.717, "share_of_its_oxygens_on_Si": 0.55, "share_of_its_oxygens_on_Hf": 0.48}, "Rb": {"effective_coordination_number": 5.64, "oxygen_bond_angstrom": 2.902, "share_of_its_oxygens_on_Si": 0.4, "share_of_its_oxygens_on_Hf": 0.7}}, "Si_O_Si_bridges": 45, "oxygens_on_one_Si": 7, "O_O_bonds": 0}, "structure_from_the_learned_potentials": {"cell_angstrom": [10.5, 10.5, 30.0], "elements": "O O Si O O O O O O Si Si O Si Si Si O O O Si O O O Si O O O Si Si O O Si O O O Si O Si O O Si O O O O O Si O Si O Si Si O O Si Si Si O O O O O Si O O O O Si Si O O O O Hf O O Hf Hf O O Hf O O O Hf O O O O O O O O O Hf O O O Hf Hf O O Hf O Hf O O Hf O Hf O Hf O O O Hf O Hf Hf O O O O O Hf Hf O Hf Hf Hf Hf O O O O O O Hf O O O O Hf O O Ba O O Rb Ba Ba O O Ba Rb O O O Ba Ba", "tags": "011110111000001011111011111000010110111000100010011000110110111011010101211221211111222112112222112221111222212121111222221121121111112211222222111111111111111", "positions_angstrom": [[4.499, 5.243, 8.27], [1.995, 2.692, 9.994], [4.454, 2.851, 13.476], [9.565, 7.67, 14.175], [2.418, 6.752, 9.98], [5.368, 9.921, 8.1], [4.973, 4.301, 13.809], [9.985, 0.788, 10.729], [9.128, 5.127, 11.337], [0.792, 3.009, 8.921], [7.914, 2.068, 6.646], [8.447, 5.785, 8.78], [2.76, 0.124, 5.906], [0.438, 2.083, 6.136], [8.882, 6.352, 10.236], [2.792, 8.955, 5.492], [1.297, 4.623, 11.579], [10.348, 6.988, 9.992], [10.328, 4.491, 12.239], [7.758, 7.213, 10.981], [1.127, 9.137, 10.749], [0.823, 3.657, 5.751], [4.763, 8.422, 10.855], [5.883, 1.152, 10.098], [3.911, 1.989, 14.714], [7.788, 2.488, 11.162], [0.406, 6.806, 13.833], [3.788, 9.513, 8.294], [1.086, 4.467, 8.202], [6.609, 2.054, 5.641], [2.963, 7.455, 6.323], [4.963, 6.941, 10.19], [4.731, 3.863, 6.016], [5.553, 1.956, 12.587], [3.837, 5.936, 9.634], [4.02, 1.155, 5.487], [2.563, 3.713, 11.15], [1.067, 7.172, 12.38], [7.437, 0.138, 12.131], [8.201, 5.135, 7.323], [9.337, 1.757, 5.893], [6.716, 5.608, 6.754], [10.018, 2.9, 12.373], [8.079, 3.522, 7.35], [2.84, 0.066, 7.525], [6.01, 0.874, 8.516], [7.214, 8.385, 13.248], [5.057, 2.26, 6.174], [9.622, 5.495, 6.552], [9.378, 2.247, 10.999], [6.645, 1.378, 11.524], [3.342, 8.028, 7.8], [1.396, 0.926, 5.446], [5.08, 5.308, 6.741], [1.175, 7.48, 10.77], [7.56, 8.945, 11.73], [7.493, 1.018, 7.837], [0.574, 10.438, 12.976], [3.139, 2.866, 12.398], [1.676, 6.366, 6.34], [3.753, 4.632, 10.603], [8.107, 8.356, 14.652], [9.896, 3.099, 9.717], [4.261, 6.503, 5.943], [3.747, 9.392, 9.923], [9.187, 9.0, 11.587], [0.707, 5.04, 6.69], [10.438, 9.974, 11.594], [0.707, 1.94, 7.718], [4.136, 8.426, 12.306], [5.08, 1.998, 7.787], [6.226, 9.076, 10.774], [9.074, 4.653, 23.015], [5.542, 10.066, 20.896], [9.133, 7.565, 20.859], [3.823, 2.066, 24.121], [7.323, 2.067, 24.123], [3.425, 10.361, 18.641], [5.572, 6.015, 24.496], [2.07, 8.728, 19.117], [2.095, 10.016, 20.887], [5.589, 7.272, 20.168], [0.345, 10.12, 18.884], [9.164, 8.852, 19.328], [0.319, 8.789, 22.739], [9.076, 3.211, 24.545], [3.822, 8.789, 22.736], [2.268, 10.452, 15.919], [10.468, 2.497, 19.519], [3.827, 6.067, 22.537], [9.089, 10.419, 20.874], [0.351, 4.954, 18.765], [7.317, 8.788, 22.738], [9.067, 9.901, 23.022], [7.321, 6.069, 22.537], [9.068, 0.767, 24.495], [1.967, 4.889, 20.868], [0.335, 6.253, 20.421], [5.57, 9.905, 23.025], [7.327, 3.538, 22.729], [2.072, 3.208, 24.539], [0.51, 0.864, 20.44], [5.144, 2.627, 17.482], [5.638, 3.602, 19.124], [9.087, 4.938, 20.785], [0.323, 6.069, 22.536], [5.575, 4.655, 23.014], [5.572, 0.77, 24.502], [0.32, 7.312, 24.125], [2.298, 2.042, 20.402], [3.821, 7.313, 24.125], [2.094, 7.416, 20.662], [9.067, 8.457, 24.55], [5.592, 4.856, 20.897], [8.998, 3.741, 18.883], [0.315, 7.633, 18.768], [7.34, 6.314, 20.344], [0.321, 2.066, 24.119], [2.071, 6.013, 24.492], [3.825, 3.537, 22.727], [2.071, 0.766, 24.492], [0.319, 0.818, 22.536], [5.198, 10.445, 16.41], [7.136, 0.744, 20.385], [7.318, 7.313, 24.126], [2.274, 2.603, 17.47], [1.879, 3.566, 19.129], [2.071, 9.9, 23.02], [3.645, 1.116, 16.672], [3.848, 6.243, 20.289], [7.568, 10.101, 18.807], [5.344, 2.023, 20.33], [7.576, 2.36, 19.277], [7.346, 7.203, 15.493], [3.829, 0.818, 22.538], [2.071, 8.456, 24.548], [3.852, 0.693, 20.415], [9.042, 3.527, 16.982], [7.318, 0.819, 22.539], [0.323, 3.538, 22.725], [5.568, 8.46, 24.554], [2.075, 4.652, 23.014], [9.071, 6.015, 24.494], [5.574, 3.213, 24.54], [6.75, 5.786, 12.989], [8.427, 9.734, 15.398], [3.776, 4.598, 18.996], [3.302, 4.838, 16.078], [0.143, 0.777, 15.399], [9.553, 6.167, 16.649], [7.203, 4.909, 18.81], [1.349, 6.761, 15.09], [7.189, 1.37, 16.499], [3.598, 8.302, 14.981], [10.276, 5.244, 13.66], [3.418, 7.398, 18.504], [8.014, 7.378, 18.614], [2.983, 0.179, 12.261], [5.798, 8.393, 17.736]]}, "structure_after_r2SCAN": {"cell_angstrom": [10.5, 10.5, 30.0], "elements": "O O Si O O O O O O Si Si O Si Si Si O O O Si O O O Si O O O Si Si O O Si O O O Si O Si O O Si O O O O O Si O Si O Si Si O O Si Si Si O O O O O Si O O O O Si Si O O O O Hf O O Hf Hf O O Hf O O O Hf O O O O O O O O O Hf O O O Hf Hf O O Hf O Hf O O Hf O Hf O Hf O O O Hf O Hf Hf O O O O O Hf Hf O Hf Hf Hf Hf O O O O O O Hf O O O O Hf O O Ba O O Rb Ba Ba O O Ba Rb O O O Ba Ba", "tags": "011110111000001011111011111000010110111000100010011000110110111011010101211221211111222112112222112221111222212121111222221121121111112211222222111111111111111", "positions_angstrom": [[4.499, 5.243, 8.27], [2.087, 2.656, 9.855], [4.471, 2.651, 13.396], [9.52, 7.361, 13.776], [2.434, 6.661, 9.958], [5.368, 9.921, 8.1], [4.762, 4.116, 13.866], [10.197, 0.71, 10.665], [9.187, 5.039, 11.374], [0.792, 3.009, 8.921], [7.914, 2.068, 6.646], [8.447, 5.785, 8.78], [2.76, 0.124, 5.906], [0.438, 2.083, 6.136], [8.913, 6.258, 10.266], [2.792, 8.955, 5.492], [1.371, 4.429, 11.538], [10.388, 6.881, 10.08], [10.397, 4.319, 12.198], [7.739, 7.083, 10.969], [1.14, 8.987, 10.884], [0.823, 3.657, 5.751], [4.762, 8.397, 10.771], [5.857, 1.101, 10.1], [4.115, 1.543, 14.484], [7.9, 2.232, 11.031], [0.456, 6.601, 13.824], [3.788, 9.513, 8.294], [1.086, 4.467, 8.202], [6.609, 2.054, 5.641], [2.963, 7.455, 6.323], [4.986, 6.907, 10.103], [4.731, 3.863, 6.016], [5.792, 2.115, 12.558], [3.846, 5.879, 9.636], [4.02, 1.155, 5.487], [2.655, 3.555, 11.082], [1.293, 6.951, 12.442], [7.256, 0.002, 12.28], [8.201, 5.135, 7.323], [9.337, 1.757, 5.893], [6.716, 5.608, 6.754], [10.042, 2.752, 12.355], [8.079, 3.522, 7.35], [2.84, 0.066, 7.525], [6.01, 0.874, 8.516], [7.134, 8.174, 13.162], [5.057, 2.26, 6.174], [9.622, 5.495, 6.552], [9.489, 2.106, 10.962], [6.678, 1.278, 11.485], [3.342, 8.028, 7.8], [1.396, 0.926, 5.446], [5.08, 5.308, 6.741], [1.231, 7.35, 10.84], [7.503, 8.777, 11.675], [7.493, 1.018, 7.837], [0.295, 10.234, 13.091], [3.238, 2.599, 12.25], [1.676, 6.366, 6.34], [3.835, 4.587, 10.652], [8.088, 7.803, 14.46], [9.932, 3.074, 9.741], [4.261, 6.503, 5.943], [3.723, 9.371, 9.916], [9.062, 9.035, 11.325], [0.707, 5.04, 6.69], [10.402, 9.862, 11.601], [0.707, 1.94, 7.718], [4.228, 8.204, 12.241], [5.08, 1.998, 7.787], [6.242, 9.012, 10.665], [9.149, 3.431, 22.536], [5.591, 8.871, 20.416], [9.181, 6.362, 20.385], [3.898, 0.844, 23.642], [7.398, 0.845, 23.644], [3.484, 9.233, 18.084], [5.647, 4.793, 24.017], [2.118, 7.501, 18.626], [2.155, 8.786, 20.377], [5.662, 6.092, 19.714], [0.421, 8.963, 18.355], [9.22, 7.693, 18.878], [0.394, 7.567, 22.26], [9.15, 1.988, 24.066], [3.897, 7.566, 22.257], [2.498, 9.813, 15.119], [10.558, 1.257, 18.966], [3.901, 4.845, 22.058], [9.198, 9.211, 20.419], [0.43, 3.77, 18.287], [7.392, 7.565, 22.259], [9.142, 8.679, 22.544], [7.395, 4.846, 22.058], [9.143, -0.455, 24.016], [2.021, 3.693, 20.42], [0.385, 5.058, 19.956], [5.645, 8.683, 22.546], [7.402, 2.316, 22.25], [2.146, 1.986, 24.06], [0.581, -0.338, 19.97], [5.34, 1.585, 16.952], [5.781, 2.441, 18.635], [9.167, 3.734, 20.296], [0.398, 4.847, 22.057], [5.65, 3.433, 22.535], [5.646, -0.452, 24.023], [0.394, 6.09, 23.646], [2.352, 0.828, 19.979], [3.896, 6.091, 23.646], [2.174, 6.2, 20.175], [9.142, 7.234, 24.071], [5.707, 3.667, 20.405], [9.09, 2.55, 18.396], [0.362, 6.446, 18.333], [7.409, 5.135, 19.862], [0.396, 0.843, 23.64], [2.145, 4.791, 24.013], [3.9, 2.315, 22.248], [2.146, -0.456, 24.013], [0.394, -0.404, 22.057], [5.279, 9.511, 15.746], [7.193, -0.41, 19.94], [7.392, 6.09, 23.648], [2.306, 1.48, 17.069], [1.953, 2.39, 18.756], [2.145, 8.678, 22.541], [3.81, 0.196, 16.276], [3.943, 5.052, 19.821], [7.655, 8.945, 18.444], [5.358, 0.8, 19.736], [7.674, 1.293, 19.04], [7.366, 6.486, 15.051], [3.903, -0.404, 22.059], [2.145, 7.234, 24.069], [3.912, -0.528, 19.93], [9.083, 2.292, 16.478], [7.393, -0.404, 22.06], [0.398, 2.316, 22.246], [5.643, 7.237, 24.075], [2.149, 3.43, 22.535], [9.146, 4.793, 24.015], [5.648, 1.99, 24.061], [6.426, 5.59, 12.657], [8.379, 8.995, 15.476], [3.851, 3.409, 18.569], [2.776, 4.174, 15.932], [0.161, -0.094, 15.823], [9.322, 5.07, 16.217], [7.339, 3.772, 18.275], [1.187, 6.658, 15.228], [6.993, 0.703, 15.052], [3.748, 7.353, 14.7], [10.509, 4.971, 13.665], [3.508, 6.235, 18.017], [8.026, 6.267, 18.145], [2.825, -0.176, 12.784], [5.862, 7.528, 17.334]]}, "run_times": ["melt and quench of 2 cells with the learned potential PET-MAD, 64 runs (159 atoms): 1,761 to 6,635 s each on 4 vCPUs (AMD EPYC, Intel Xeon).", "r²SCAN relaxation, 123 runs (159 atoms): 126 to 4,817 s each on 16 vCPUs (AMD EPYC, Intel Xeon).", "HSE06 single point, 4 runs (159 atoms): 655 to 1,001 s each on 16 vCPUs (Intel Xeon)."]}